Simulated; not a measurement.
{"formula": "Sr8As3PBr4", "space_group": "R-3m", "property": "Bader charges", "method": {"name": "r²SCAN+rVV10, with Bader's analysis of the density", "program": "our DFT code", "known_error": "In our tests on over 100 crystals, our DFT code's and VASP's mean charges of an element differed by 0.01 e in the median, and by about 0.3 e at most, in perchlorates, where our DFT code's match a calculation with all the electrons."}, "notes": ["A Bader charge is not an oxidation state: in a salt it's usually smaller, and in an alloy it also counts how the atoms share the space.", "Our own script averages the atoms' charges, and gives any maximum of the density on a bond between two like atoms of a non-metal or metalloid to those atoms.", "The remaining notes are on the crystal's structure and ground state.", "The gap in r²SCAN+rVV10 is typically 20 to 30% too narrow, by our tests."], "structure": {"cell": {"a": 9.018, "c": 21.968}, "sites": [["Sr", "6c", 0, 0, 0.2383], ["Sr", "18h", 0.165, 0.835, 0.5711], ["As", "9d", 0.5, 0, 0.5], ["P", "3b", 0, 0, 0.5], ["Br", "3a", 0, 0, 0], ["Br", "9e", 0.5, 0, 0]], "relaxed_in": "r²SCAN+rVV10", "starting_structure": "a calculated one from the Alexandria database"}, "values": {"mean_charges_e": {"Sr": 1.45, "As": -2.01, "P": -2.05, "Br": -0.89}, "mean_basin_volumes_Å3": {"Sr": 20.8, "As": 45.3, "P": 43.1, "Br": 42.7}}, "ground_state": {"method": "r²SCAN+rVV10", "program": "our DFT code", "energy_above_hull_meV_per_atom": 1, "magnetic_order": "none"}, "run_times": {"this_property": ["Our DFT code, r²SCAN+rVV10 single point with Bader charges (16 atoms, 80 k-points): 34 s on 4 vCPUs (Intel Xeon)."]}}